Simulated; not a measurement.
{"title": "On fluorinated α-Al₂O₃(0001), with 15.3 F per nm², BBr₃ hands one Br to one Al atom, and leaves with one of the surface's halogen atoms", "sort": "barrier of a ligand exchange", "process": "A model of a step in thermal atomic layer etching. Materials and reagents are varied systematically, so this pair needn't be a known or workable etch.", "equation": "F* + BBr₃ → Br* + BFBr₂", "notation": "A star marks what is bound to the surface. Each gas is the one written molecule, though some would condense or form dimers, as those of Al and Ga do strongly.", "surface": "fluorinated α-Al₂O₃(0001), with 15.3 F per nm². The reacting atom is one of the top Al atoms, chosen for its bonds to F. It starts with 3 O and 3 F as neighbours, of which no F is terminal. Only paths that hand the ligand to that atom were searched.", "series": [{"series": "On fluorides and fluorinated surfaces, BBr₃ hands one Br to a metal atom, and leaves with one of the surface's halogen atoms", "what_changes": "the surface", "here": "fluorinated α-Al₂O₃(0001), with 15.3 F per nm²"}, {"series": "On surfaces of Al₂O₃ that end in a halide, BBr₃ hands one Br to a metal atom, and leaves with one of the surface's halogen atoms", "what_changes": "the face or the site", "here": "fluorinated α-Al₂O₃(0001), with 15.3 F per nm²"}, {"series": "On fluorinated α-Al₂O₃(0001), with 15.3 F per nm², a reagent hands one Br to one Al atom, and leaves with one of the surface's halogen atoms", "what_changes": "the reagent", "here": "BBr₃"}, {"series": "On fluorinated α-Al₂O₃(0001), with 15.3 F per nm², BL₃ hands one L to one Al atom, and leaves with one of the surface's halogen atoms", "what_changes": "the ligand L", "here": "Br"}], "method": {"slab": "The slab was cut from the bulk crystal, with 4 Al–O₃–Al layers, of which the lowest is held. Each outer Al and its three O were replaced by three F. Its back has the same ending, which is held too. For this record DFT relaxed all but the 28 held atoms of the slab's 126 (Al₄₂O₄₂F₄₂), in a periodic cell of 12.58 by 12.58 Å at 120° (1.37 nm²) that is 25 Å high.", "dft": "Plane-wave PAW DFT, with a cutoff of 570 eV (around which the plane waves fade out), the Γ point alone, Gaussian smearing of 0.02 eV and a dipole correction. Each gas is one molecule in a box, at the same cutoff. Structures were converged on r²SCAN+rVV10's own forces, to 0.03 eV/Å unless a doubt says otherwise, by our optimiser, in which a learned potential only chooses the next point. Each energy is then a single point with a search for lower electronic states, magnetic ones included. The values in HSE06-D3(BJ), rev-vdW-DF2, RPBE and ωB97M-V are such single points on r²SCAN+rVV10's structures, and not those methods' own minima or saddles. RPBE has no dispersion term, so can put a state that dispersion binds, as it does a large adsorbed molecule, far too high.", "search": "Paths were searched with the potential PET-MAD (PET-MAD-S 1.6, learned from r²SCAN without spin), with D3(BJ) added. From 48 choices of reacting atoms it relaxed 191 poses with the bonds half made, tried to climb from 17 of them to saddles, and drove the bonds from 20 other starts, and found 35 paths, repeats included. The choices were of these sorts: B goes to a bridging F of the same Al atom; B goes to a bridging F that isn't bonded to that Al atom. 4 of the lowest paths were then tried in DFT. The record gives one that runs downhill from the gas if there is one, and otherwise the lowest, preferring those without side reactions. Each saddle has a negative curvature in DFT, and was followed down on both sides. A lower path, or another reaction altogether, may exist. Any barrier between the gas and the path's start wasn't searched for in DFT. Where a path's products lie above its saddle, it was ranked mostly by their energy in the potential. The potential also searched for deeper bound states, from about 30 starts in which the ligand had already passed. By the potential, none was deep enough for its rise to the products to exceed the path's largest.", "zero_point_terms": "They are harmonic, from the vibrations of 12 atoms at and around the reacting bonds, with all the others held.", "warnings": "The optimiser's points go through the program's interface for dynamics, which can warn of a trajectory's energy whenever the search jumps to an unrelated structure. A real change of electronic state at a given structure shows against its single point, and is then listed as a doubt."}, "known_errors": ["This sort missed our check against the temperatures at which chlorosilanes begin to exchange Cl for F on fluoride powders, which tests only an order. Over 14 cases, the path's highest point over the free reagent in r²SCAN+rVV10 put 16 of 22 like pairs (73%) in the measured order, where the mark was 75% and chance gives 50%. No other reagent or sort of surface was tested. Si(CH₃)₄, which doesn't react, lay above SiCl₄ on 5 of the 5 fluorides that have both values, where the mark was 5 of 6. No single step's measured barrier was found.", "A search with twice the effort and another seed led DFT to a highest saddle or a product over 0.1 eV lower in 8 of 28 repeated cases (by up to 1.19 eV), and to another sort of outcome in 3. On bare oxides alone, it found a lower one in 4 of 7. A finer k-mesh changed 14 cases' energies by 0.003 eV on average (0.4% of their mean size), and by at most 0.01.", "Molecules and crystals passed our check of the changes between like cases, against measured or tabulated enthalpies, which include the vibrations that these energies lack. r²SCAN+rVV10's mean errors, with their shares of the enthalpies' mean size, were 0.17 eV (5%) for 19 sublimations of halides, 0.10 eV (9%) for 13 gaseous dimers and adducts, 0.31 eV (33%) for 9 gas reactions that each exchange two to four F for Cl (half of it from InF₃ alone) and 0.33 eV (35%) for 4 reactions that form gaseous acetylacetonates. In the first two groups its values mostly lie above the enthalpies. On r²SCAN+rVV10's structures the four shares were 4, 8, 50 and 52% in HSE06-D3(BJ); 11, 10, 39 and 46% in rev-vdW-DF2; 43, 42, 41 and 53% in RPBE; 4, 5, 35 and 24% in ωB97M-V.", "Energies are electronic ones, extrapolated to no smearing, with no zero-point, thermal or entropy terms and no spin–orbit coupling. They hold for this slab and coverage, and the slab's size wasn't varied for this case."], "doubts": ["Its metal atoms are sixfold, under a closed layer of bridging F, so it's probably far less reactive than a rough fluorinated surface.", "Some of these results are doubtful; see the notes after them."], "reacting_bonds": {"site_and_mechanism": "B goes to a bridging F of the same Al atom", "bonds_to_form": ["Br128–Al104", "B127–F116"], "bonds_to_break": ["B127–Br128"], "bonds_free_to_break_or_stay": ["F116–Al104"]}, "outcome": "One saddle was found on the path.", "values": [{"quantity": "barrier", "definition": "The energy of the saddle less that of the path's start.", "eV": {"r²SCAN+rVV10": 2.74, "HSE06-D3(BJ)": 2.75, "rev-vdW-DF2": 2.63, "RPBE": 2.8, "ωB97M-V": 2.66}, "agreement": "The slab's 4 methods with dispersion span 0.12 eV, or 4% of r²SCAN+rVV10's value.", "zero_point_term_to_add_eV": {"r²SCAN+rVV10": -0.02}}, {"quantity": "saddle's energy from the gas", "definition": "The energy of the saddle less that of the reactants apart. It's negative where the saddle lies below the gas's level.", "eV": {"r²SCAN+rVV10": 2.41, "HSE06-D3(BJ)": 2.27, "rev-vdW-DF2": 2.34, "RPBE": 2.99, "ωB97M-V": 2.29}, "agreement": "The slab's 4 methods with dispersion agree on the sign, and span 0.14 eV, or 6% of r²SCAN+rVV10's value. RPBE, without dispersion, has the same sign as r²SCAN+rVV10.", "zero_point_term_to_add_eV": {"r²SCAN+rVV10": -0.01}}, {"quantity": "reverse barrier", "definition": "The energy of the saddle less that of the path's end.", "eV": {"r²SCAN+rVV10": 0.7, "HSE06-D3(BJ)": 0.7, "rev-vdW-DF2": 0.83, "RPBE": 1.33, "ωB97M-V": 0.74}, "agreement": "The slab's 4 methods with dispersion span 0.13 eV, or 19% of r²SCAN+rVV10's value.", "zero_point_term_to_add_eV": {"r²SCAN+rVV10": -0.02}}, {"quantity": "largest rise", "definition": "Each method's own largest rise from one state to a later one, between the reactants and the products, among the states that it calculated. In r²SCAN+rVV10 it's from the path's start to the saddle.", "eV": {"r²SCAN+rVV10": 2.74, "HSE06-D3(BJ)": 2.75, "rev-vdW-DF2": 2.63, "RPBE": 2.99, "ωB97M-V": 2.66}, "agreement": "The slab's 4 methods with dispersion span 0.12 eV, or 4% of r²SCAN+rVV10's value.", "zero_point_term_to_add_eV": {"r²SCAN+rVV10": -0.02}}, {"quantity": "adsorption energy", "definition": "The energy of the path's start less that of the reactants apart. It's negative where the gas binds, before it reacts. Only places near the reacting sites were searched.", "eV": {"r²SCAN+rVV10": -0.33, "HSE06-D3(BJ)": -0.48, "rev-vdW-DF2": -0.29, "RPBE": 0.19, "ωB97M-V": -0.37}, "agreement": "The slab's 4 methods with dispersion agree on the sign, and span 0.19 eV, or 58% of r²SCAN+rVV10's value. RPBE, without dispersion, has the opposite sign to r²SCAN+rVV10.", "zero_point_term_to_add_eV": {"r²SCAN+rVV10": 0.01}}, {"quantity": "reaction energy", "definition": "The energy of the products apart less that of the reactants apart. It's negative where the step releases energy. The surface after was relaxed from this path's end, and may not be in its lowest form.", "eV": {"r²SCAN+rVV10": 2.19, "HSE06-D3(BJ)": 2.07, "rev-vdW-DF2": 1.88, "RPBE": 1.36, "ωB97M-V": 2.04}, "agreement": "The slab's 4 methods with dispersion agree on the sign, and span 0.31 eV, or 14% of r²SCAN+rVV10's value. RPBE, without dispersion, has the same sign as r²SCAN+rVV10.", "zero_point_term_to_add_eV": {"r²SCAN+rVV10": 0.0}}, {"quantity": "reaction energy before anything leaves", "definition": "The energy of the path's end less that of the reactants apart.", "eV": {"r²SCAN+rVV10": 1.71, "HSE06-D3(BJ)": 1.56, "rev-vdW-DF2": 1.52, "RPBE": 1.66, "ωB97M-V": 1.55}, "agreement": "The slab's 4 methods with dispersion agree on the sign, and span 0.19 eV, or 11% of r²SCAN+rVV10's value. RPBE, without dispersion, has the same sign as r²SCAN+rVV10.", "zero_point_term_to_add_eV": {"r²SCAN+rVV10": 0.01}}, {"quantity": "desorption energy of what leaves", "definition": "The energy of the products apart less that of the path's end. It includes the surface's relaxation afterwards, and no barrier to it was searched for.", "eV": {"r²SCAN+rVV10": 0.48, "HSE06-D3(BJ)": 0.51, "rev-vdW-DF2": 0.36, "RPBE": -0.3, "ωB97M-V": 0.49}, "agreement": "The slab's 4 methods with dispersion agree on the sign, and span 0.15 eV, or 31% of r²SCAN+rVV10's value. RPBE, without dispersion, has the opposite sign to r²SCAN+rVV10.", "zero_point_term_to_add_eV": {"r²SCAN+rVV10": -0.01}}, {"quantity": "reaction energy once the surface has settled", "definition": "The same equation's energy, with the surface after in the lowest form that a separate search found for the ligand on that atom. It was relaxed by DFT, at a cutoff of 570 eV throughout, and no path to it was calculated. This record's doubts don't cover that form.", "eV": {"r²SCAN+rVV10": 0.75, "rev-vdW-DF2": 0.76, "RPBE": 1.0, "HSE06-D3(BJ)": 0.56, "ωB97M-V": 0.62}, "agreement": "The slab's 4 methods with dispersion agree on the sign, and span 0.20 eV, or 27% of r²SCAN+rVV10's value. RPBE, without dispersion, has the same sign as r²SCAN+rVV10."}], "rate_constants": {"about": "log₁₀ of rates in s⁻¹ over one saddle at one site, by harmonic transition-state theory. Each takes its method's energies, and r²SCAN+rVV10's quantum vibrations of the atoms that the zero-point terms cover, with those under 50 cm⁻¹ raised to that. The spread is that of the methods with dispersion. It isn't the whole error, since tunnelling, other paths, anharmonic motion and the other atoms' entropy are left out. None is given where a barrier is too low for the theory, or from a molecule that the method binds by under 3kT. They haven't been checked against measurements, and aren't rates of growth or etching.", "tables": [{"of": "From the gas over the saddle. It's for a free site and an ideal gas at 1 Torr, and holds while adsorbed molecules mostly desorb again. None is given where they would mostly fill the site.", "rates": [{"celsius": 150, "log10_per_second": {"r²SCAN+rVV10": -28.3, "HSE06-D3(BJ)": -26.7, "rev-vdW-DF2": -27.6, "RPBE": -35.3, "ωB97M-V": -26.9}, "spread_in_decades": 1.6}, {"celsius": 250, "log10_per_second": {"r²SCAN+rVV10": -22.7, "HSE06-D3(BJ)": -21.3, "rev-vdW-DF2": -22.1, "RPBE": -28.3, "ωB97M-V": -21.6}, "spread_in_decades": 1.4}, {"celsius": 350, "log10_per_second": {"r²SCAN+rVV10": -18.8, "HSE06-D3(BJ)": -17.7, "rev-vdW-DF2": -18.3, "RPBE": -23.5, "ωB97M-V": -17.9}, "spread_in_decades": 1.1}]}, {"of": "From the path's start over the saddle. The molecule can desorb instead, so this doesn't rank gases by how readily they react.", "rates": [{"celsius": 150, "log10_per_second": {"r²SCAN+rVV10": -20.0, "HSE06-D3(BJ)": -20.1, "rev-vdW-DF2": -18.7, "RPBE": null, "ωB97M-V": -19.0}, "spread_in_decades": 1.4}, {"celsius": 250, "log10_per_second": {"r²SCAN+rVV10": -13.8, "HSE06-D3(BJ)": -13.9, "rev-vdW-DF2": -12.7, "RPBE": null, "ωB97M-V": -13.0}, "spread_in_decades": 1.2}, {"celsius": 350, "log10_per_second": {"r²SCAN+rVV10": -9.5, "HSE06-D3(BJ)": -9.6, "rev-vdW-DF2": -8.7, "RPBE": null, "ωB97M-V": -8.9}, "spread_in_decades": 0.9}]}, {"of": "Backwards from the path's end over the saddle. The molecule can desorb instead, so this doesn't rank gases by how readily they react.", "rates": [{"celsius": 150, "log10_per_second": {"r²SCAN+rVV10": 3.2, "HSE06-D3(BJ)": 3.1, "rev-vdW-DF2": 1.7, "RPBE": null, "ωB97M-V": 2.7}, "spread_in_decades": 1.5}, {"celsius": 250, "log10_per_second": {"r²SCAN+rVV10": 4.7, "HSE06-D3(BJ)": 4.7, "rev-vdW-DF2": 3.5, "RPBE": null, "ωB97M-V": 4.3}, "spread_in_decades": 1.2}, {"celsius": 350, "log10_per_second": {"r²SCAN+rVV10": 5.8, "HSE06-D3(BJ)": 5.7, "rev-vdW-DF2": 4.7, "RPBE": null, "ωB97M-V": 5.4}, "spread_in_decades": 1.1}]}]}, "states": {"about": "All of these are r²SCAN+rVV10's, unless a key names another method. An atom's number is its place in the cell, and a bonded neighbour is any atom within about 1.3 times the sum of the covalent radii, which at a saddle can be a mere contact. Energies count from the surface before the step, with any arriving gas far away. An imaginary wavenumber is from DFT's curvature along a direction that the optimiser's model gave, so its size is a lower limit. Stiff vibrations are the harmonic ones above 1300 cm⁻¹, of the atoms around the reacting bonds alone. A slab's gap and edges are those of the whole thin slab at its k-points, surface states and underside included, so they aren't the material's own. Where a molecule has no bound empty level, its LUMO is a state of its box. The dipole is the whole cell's, and is positive where its positive end is on top.", "in_order": [{"state": "the surface before the step", "is": "a minimum", "lengths_Å": {"F116–Al104": 1.76}, "bonded_neighbours_Å": {"Al104": "F113 1.76, F116 1.76, F120 1.76, O79 1.92, O74 1.92, O73 1.92", "F116": "Al104 1.76, Al96 1.84"}, "bader_charges_e": {"Al104": 2.62, "F116": -0.89}, "gap_eV": {"r²SCAN+rVV10": 7.71, "HSE06-D3(BJ)": 8.7}, "band_edges_from_the_vacuum_eV": {"r²SCAN+rVV10": {"highest_filled": -9.32, "lowest_empty": -1.61}, "HSE06-D3(BJ)": {"highest_filled": -10.19, "lowest_empty": -1.5}}, "dipole_e_Å": -0.04}, {"state": "the arriving gas", "is": "a molecule of BBr₃", "lengths_Å": {"B127–Br128": 1.9}, "bonded_neighbours_Å": {"B127": "Br130 1.90, Br128 1.90, Br129 1.90", "Br128": "B127 1.90"}, "bader_charges_e": {"B127": 1.73, "Br128": -0.58}, "homo_lumo_gap_eV": {"r²SCAN+rVV10": 4.63, "HSE06-D3(BJ)": 5.41}}, {"state": "the path's start", "is": "a minimum", "energy_eV": -0.33, "lengths_Å": {"Br128–Al104": 3.98, "B127–F116": 3.15, "B127–Br128": 1.9, "F116–Al104": 1.76}, "bonded_neighbours_Å": {"Al104": "F120 1.76, F113 1.76, F116 1.76, O73 1.92, O79 1.92, O74 1.92", "F116": "Al104 1.76, Al96 1.85", "B127": "Br129 1.90, Br130 1.90, Br128 1.90", "Br128": "B127 1.90"}, "bader_charges_e": {"Al104": 2.62, "F116": -0.9, "B127": 1.74, "Br128": -0.57, "sum over the atoms from the gas": 0.03}, "gap_eV": {"r²SCAN+rVV10": 4.63, "HSE06-D3(BJ)": 5.43}, "dipole_e_Å": -0.05}, {"state": "the saddle", "is": "a saddle", "energy_eV": 2.41, "lengths_Å": {"Br128–Al104": 2.39, "B127–F116": 1.49, "B127–Br128": 2.25, "F116–Al104": 1.95}, "angles_deg": {"B127–Br128–Al104": 75, "F116–Al104–Br128": 79, "Br128–B127–F116": 95, "Al104–F116–B127": 111}, "imaginary_wavenumber_per_cm": 72, "bonded_neighbours_Å": {"Al104": "F120 1.67, F113 1.70, F116 1.95, F110 2.00, O73 2.19, Br128 2.39", "F116": "B127 1.49, Al104 1.95", "B127": "F116 1.49, Br129 1.93, Br130 1.93, Br128 2.25", "Br128": "B127 2.25, Al104 2.39"}, "bader_charges_e": {"Al104": 2.6, "F116": -0.9, "B127": 1.8, "Br128": -0.59}, "gap_eV": {"r²SCAN+rVV10": 5.4, "HSE06-D3(BJ)": 6.19}, "dipole_e_Å": 0.13, "other_bonds_since_the_reactants": "Al104–F110 formed, and O74–Al104, O79–Al104 and Al96–F116 parted"}, {"state": "the path's end", "is": "a minimum", "energy_eV": 1.71, "lengths_Å": {"Br128–Al104": 2.21, "B127–F116": 1.33, "B127–Br128": 3.67, "F116–Al104": 2.87}, "bonded_neighbours_Å": {"Al104": "F120 1.68, F113 1.71, F110 1.79, Br128 2.21", "F116": "B127 1.33", "B127": "F116 1.33, Br129 1.89, Br130 1.89", "Br128": "Al104 2.21"}, "bader_charges_e": {"Al104": 2.57, "F116": -0.87, "B127": 2.02, "Br128": -0.77}, "gap_eV": {"r²SCAN+rVV10": 5.44, "HSE06-D3(BJ)": 6.27}, "dipole_e_Å": 0.5, "other_bonds_since_the_reactants": "Al104–F110 formed, and O73–Al104, O74–Al104, O79–Al104, Al95–F110 and Al96–F116 parted"}, {"state": "the surface after the step", "is": "a minimum", "lengths_Å": {"Br128–Al104": 2.2}, "bonded_neighbours_Å": {"Al104": "F120 1.69, F113 1.71, F110 1.78, Br128 2.20", "Br128": "Al104 2.20"}, "bader_charges_e": {"Al104": 2.57, "Br128": -0.77}, "gap_eV": {"r²SCAN+rVV10": 6.43, "HSE06-D3(BJ)": 7.41}, "band_edges_from_the_vacuum_eV": {"r²SCAN+rVV10": {"highest_filled": -8.16, "lowest_empty": -1.73}, "HSE06-D3(BJ)": {"highest_filled": -9.02, "lowest_empty": -1.62}}, "dipole_e_Å": 0.4, "other_bonds_since_the_reactants": "Al104–F110 formed, and O73–Al104, O74–Al104, O79–Al104 and Al95–F110 parted"}, {"state": "the leaving gas", "is": "a molecule of BBr₂F", "lengths_Å": {"B127–F116": 1.31}, "stiff_vibrations_per_cm": [1314], "bonded_neighbours_Å": {"F116": "B127 1.31", "B127": "F116 1.31, Br129 1.90, Br130 1.90"}, "bader_charges_e": {"F116": -0.84, "B127": 2.03}, "homo_lumo_gap_eV": {"r²SCAN+rVV10": 5.66, "HSE06-D3(BJ)": 6.46}}]}, "structures": {"about": "Positions in Å of the reacting groups and the atoms that hold them, with the vacuum along +z. The minima and saddles are r²SCAN+rVV10's. The slab is periodic in its plane, so two bonded atoms may be printed a cell apart.", "the path's start": "O73 1.11 0.96 10.24; O74 0.28 -1.44 10.24; O79 -1.39 0.48 10.24; Al96 -0.90 -2.59 11.16; Al104 0.00 0.00 11.48; F110 2.57 1.96 12.31; F113 1.52 -0.32 12.30; F116 -1.03 -1.15 12.31; F120 -0.48 1.47 12.31; B127 -1.22 -1.27 15.46; Br128 0.13 0.07 15.46; Br129 -3.05 -0.78 15.36; Br130 -0.74 -3.10 15.57", "the saddle": "O73 1.13 1.03 10.42; O74 0.28 -1.50 10.21; O79 -1.46 0.53 10.23; Al96 -0.84 -2.60 10.98; Al104 0.75 0.81 12.57; F110 2.42 1.90 12.36; F113 1.80 -0.49 12.27; F116 -0.55 -0.54 13.11; F120 -0.53 1.88 12.37; B127 -0.63 -0.62 14.59; Br128 0.90 0.99 14.95; Br129 -2.35 -0.01 15.23; Br130 0.08 -2.27 15.28", "the path's end": "O73 1.18 1.04 10.20; O74 0.30 -1.50 10.21; O79 -1.45 0.51 10.22; Al96 -0.84 -2.59 10.98; Al104 1.02 1.20 13.22; F110 2.40 2.08 12.49; F113 1.55 -0.21 12.41; F116 -0.96 -0.85 13.47; F120 -0.39 1.65 12.43; B127 -1.40 -1.31 14.64; Br128 1.02 1.33 15.42; Br129 -2.99 -0.57 15.35; Br130 -0.40 -2.65 15.52"}, "notes_on_the_results": {"doubts": ["By the surface after the step, Al104 has lost 3 further bonds and risen 1.8 Å. So this path also pulls that atom from its site, and says little about the step at a more open one.", "This path leaves the surface 1.44 eV above its lowest form, so its reaction energy, and any rise to its products, overstate what the exchange has to cost."]}, "run_times": ["search for a molecule's low forms with the learned potential OrbMol-v2, 2 runs (4 atoms): 11 to 13 s each on 8 vCPUs (AMD EPYC).", "search for the step's paths with the learned potential PET-MAD and D3(BJ) (130 atoms): 3,166 s on 16 vCPUs (AMD EPYC).", "r²SCAN+rVV10 relaxation, with the learned potential PET-MAD choosing the steps, 4 runs (126 to 130 atoms): 31 to 106 s each on 16 vCPUs (AMD EPYC, Intel Xeon).", "r²SCAN+rVV10 single point, with a search for lower electronic states, 7 runs (126 to 130 atoms): 44 to 134 s each on 16 vCPUs (AMD EPYC, Intel Xeon).", "r²SCAN+rVV10 relaxation of a molecule in the DFT code, with the learned potential PET-MAD choosing the steps, 3 runs (4 atoms): 14 to 41 s each on 8 vCPUs (AMD EPYC, Intel Xeon).", "r²SCAN+rVV10 single point of a molecule in the DFT code, with a search for lower electronic states, 5 runs (4 atoms): 17 to 60 s each on 8 vCPUs (AMD EPYC, Intel Xeon).", "r²SCAN+rVV10 search for saddles and their ends in the DFT code, with the learned potential PET-MAD choosing the steps (130 atoms): 2,011 s on 16 vCPUs (Intel Xeon).", "rev-vdW-DF2 single point of a molecule in the DFT code, with a search for lower electronic states, 4 runs (4 atoms): 21 to 47 s each on 8 vCPUs (AMD EPYC, Intel Xeon).", "RPBE single point of a molecule in the DFT code, with a search for lower electronic states, 4 runs (4 atoms): 10 to 20 s each on 8 vCPUs (AMD EPYC).", "HSE06-D3(BJ) single point of a molecule in the DFT code, with a search for lower electronic states, 3 runs (4 atoms): 32 to 46 s each on 8 vCPUs (AMD EPYC, Intel Xeon).", "ωB97M-V single point of a molecule in the DFT code, with a search for lower electronic states, 3 runs (4 atoms): 78 to 163 s each on 8 vCPUs (AMD EPYC, Intel Xeon).", "rev-vdW-DF2 single point, with a search for lower electronic states, 2 runs (126 atoms): 33 to 83 s each on 16 vCPUs (AMD EPYC, Intel Xeon).", "RPBE single point, with a search for lower electronic states, 2 runs (126 atoms): 27 to 42 s each on 16 vCPUs (AMD EPYC, AMD EPYC 9755).", "HSE06-D3(BJ) single point, with a search for lower electronic states (126 atoms): 12 s on one H200.", "ωB97M-V single point, with a search for lower electronic states (126 atoms): 25 s on one H200.", "rev-vdW-DF2 single points on 4 structures in the DFT code, with a search for lower electronic states (130 atoms): 251 s on 16 vCPUs (Intel Xeon).", "RPBE single points on 4 structures in the DFT code, with a search for lower electronic states (130 atoms): 431 s on 16 vCPUs (Intel Xeon).", "HSE06-D3(BJ) single points on 4 structures in the DFT code, with a search for lower electronic states (130 atoms): 2,259 s on 16 vCPUs (Intel Xeon).", "ωB97M-V single points on 4 structures in the DFT code, with a search for lower electronic states (130 atoms): 5,226 s on 16 vCPUs (Intel Xeon).", "r²SCAN+rVV10 force constants by finite differences in the DFT code, 5 runs (126 to 130 atoms): 385 to 1,867 s each on 16 vCPUs (AMD EPYC, Intel Xeon).", "r²SCAN+rVV10 force constants by finite differences in the DFT code, 2 runs (4 atoms): 119 to 142 s each on 8 vCPUs (AMD EPYC, Intel Xeon).", "search for bound states with the learned potential PET-MAD and D3(BJ) (130 atoms): 268 s on 16 vCPUs (AMD EPYC).", "search for low forms with the learned potential PET-MAD and D3(BJ) (126 atoms): 1,375 s on 16 vCPUs (AMD EPYC).", "HSE06-D3(BJ) single point, with a search for lower electronic states (126 atoms): 344 s on 16 vCPUs (Intel Xeon).", "ωB97M-V single point, with a search for lower electronic states (126 atoms): 686 s on 16 vCPUs (Intel Xeon).", "r²SCAN+rVV10 relaxation of a molecule in the DFT code, with the learned potential OrbMol-v2 choosing the steps, 2 runs (4 atoms): 14 to 15 s each on 16 vCPUs (AMD EPYC).", "HSE06-D3(BJ) single point of a molecule in the DFT code, with a search for lower electronic states (4 atoms): 11 s on one H200.", "ωB97M-V single point of a molecule in the DFT code, with a search for lower electronic states (4 atoms): 12 s on one H200."]}